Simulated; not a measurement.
{"formula": "CeN", "space_group": "Fm-3m", "property": "optical response and colour of a metal", "method": {"name": "r²SCAN", "program": "dft", "known_error": "In our tests on 21 metals, its reflectance near 633 nm missed the measured one by 4 percentage points in the median, but by 19 to 28 in copper, TiN and AuAl₂, and in an earlier test by 38 in VN."}, "notes": ["The spectrum is that of independent particles, without local fields or spin–orbit coupling. The free electrons' damping isn't calculated, but taken as 0.1 eV. The transitions between bands are smeared by 0.1 eV, and their lifetimes, which would smooth peaks and dips, are left out.", "A reflectance is a flat surface's at normal incidence, and the colour is that of its mirror reflection in daylight. They and ε are means over polarisations. The film is free-standing and has that mean ε, and the sunlight is AM1.5G. The sphere is far smaller than the wavelength, and a value for a range is a mean over photon energy. The dip is the lowest clear local minimum from 390 to 750 nm, and its place is only rough.", "These are the figures of the magnetic order that is given, and can change much with that order. The plasma energy and colour can be far off if the moments are false. Correlation, which makes the electrons of a narrow f band heavier, is left out, so the real plasma energies are probably lower. r²SCAN misplaces the f levels of Ce, so the transitions from or to them are unreliable.", "The lowest plasmon is taken as the first energy at which ε₁ rises through zero with an ε₂ under 2, or under 5 if that zero is sharp. The strongest peak of energy loss can lie far higher. Over 8 eV ε₁ often grazes zero, so the plasmon can be many eV wide, and another zero could have counted. Its energy hasn't been tested against measurement.", "The remaining notes are on the crystal's structure and ground state.", "r²SCAN leaves the 4f electron of trivalent Ce at the Fermi level, which can make an insulator a metal. A partly filled 4f shell has several states in r²SCAN, and a calculation can end in one that is up to 0.1 eV per atom above the lowest.", "r²SCAN can give a metal moments that are too large, or that the real one lacks, and can choose the wrong order."], "caution": "The crystal's structure or ground state is in some doubt; see the notes after the results.", "values": {"unscreened_plasma_energy_of_free_electrons_eV": 3.29, "lowest_plasmon_eV": 12.8, "interband_onset_eV": null, "reflectance_percent": {"450 nm": 36, "550 nm": 30, "633 nm": 22, "650 nm": 22}, "permittivity_at_633_nm": {"ε1": 6.3, "ε2": 3.4}, "dip_in_reflectance": {"wavelength_nm": 720, "reflectance_percent": 18}, "interband_ε2": {"0.5 eV": 19, "0.75 eV": 12, "1 eV": 10, "1.25 eV": 7.5, "1.5 eV": 5.1, "2 eV": 3.3, "3 eV": 6.3, "5 eV": 5.3}, "colour_CIELAB": {"L*": 62, "a*": -11, "b*": -9, "C*": 14}, "sunlight_absorbed_by_an_opaque_piece_percent": 64, "daylight_through_a_10_nm_film_percent": 54, "absorption_of_a_small_sphere_in_water_um2_per_um3": {"400 to 700 nm": 13, "700 to 1350 nm": 14}, "mean_interband_ε2_from_800_to_2500_nm": 10}, "structure": {"cell": {"a": 5.08}, "sites": [["Ce", "4a", 0, 0, 0], ["N", "4b", 0.5, 0.5, 0.5]], "relaxed_in": "r²SCAN", "starting_structure": "a measured one from the Crystallography Open Database"}, "ground_state": {"method": "r²SCAN", "program": "dft", "energy_above_hull_meV_per_atom": 0, "magnetic_order": "ferromagnetic", "kind_of_order_is_decided_in_this_method": false}, "notes_on_the_results": {"notes": ["The mean ε₁ first rises through zero at 1.36 eV, but with an ε₂ of 7.0 that is too damped to count as a plasmon. The lowest zero that is sharp, or has little loss, is the plasmon at 12.80 eV.", "Up to 8 eV, the mean ε₂ of the transitions between bands has local peaks of 14 at 2.6 eV and 9.2 at 4.3 eV. It is already over 1 at 0.3 eV, the lowest energy that is looked at, so no onset is given. A clear window, in which it stays under 1 just above the plasmon, is looked for only where the plasmon lies under 5 eV.", "Between 0.5 and 5 eV, a small sphere of it in water absorbs with its most prominent peak at 1.48 eV, where its cross-section for each volume is 18 μm² per μm³ and ε is 0.70 + 5.7i. By 5 eV that cross-section has risen further, to 76. The sphere's plasmon needs ε₁ near −3.5 and a small ε₂.", "The remaining notes are on the crystal's structure and ground state.", "The magnetic order is undecided, since the lowest states are too close to rank with confidence."]}, "run_times": {"this_property": ["r²SCAN single point with independent-particle optics (2 atoms, 20×20×20 k-mesh, 23 empty bands, spin-polarised): 2.0 min on 4 vCPUs (AMD EPYC)."]}}